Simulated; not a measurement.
{"formula": "HgGa2Se2", "space_group": "R-3m", "property": "effective masses", "method": {"name": "r²SCAN+rVV10 without spin–orbit coupling or phonons, as the bare bands' conductivity masses, averaged over each edge's carriers at 300 K", "program": "The DFT code and BoltzTraP2 26.3.1", "known_error": "In our tests against HSE06 with spin–orbit coupling, r²SCAN's mean masses were 8% off for the electrons of 12 semiconductors and 13% off for the holes of nine, which were mostly too light."}, "notes": ["A carrier's mass is the harmonic mean over directions.", "The distance to the next band is the least at one k-point, among the states within 0.1 eV of the edge.", "Spin–orbit coupling on its heavy atoms can change the masses markedly.", "Coordinates of k are in the reciprocal axes of the conventional cell.", "The remaining notes are on the crystal's structure and ground state.", "The gap in r²SCAN+rVV10 is typically 20 to 30% too narrow, by our tests."], "structure": {"cell": {"a": 3.741, "c": 32.622}, "sites": [["Hg", "3a", 0, 0, 0], ["Ga", "6c", 0, 0, 0.4628], ["Se", "6c", 0, 0, 0.2396]], "relaxed_in": "r²SCAN+rVV10", "starting_structure": "a calculated one from the Alexandria database"}, "values": {"electron_mass_mₑ": 0.29, "electron_masses_by_direction_mₑ": {"in the ab plane": 0.28, "along c": 0.31}, "electron_density_of_states_mass_mₑ": 0.81, "effective_density_of_conduction_states_at_300_K_per_cm3": 1.8e+19, "conduction_bottom_at": "zone-boundary point k = (0, 0.5, 1)", "distance_to_the_next_conduction_band_eV": 0.17, "hole_mass_mₑ": 0.36, "hole_masses_by_direction_mₑ": {"in the ab plane": 2.6, "along c": 0.13}, "hole_density_of_states_mass_mₑ": 1.0, "effective_density_of_valence_states_at_300_K_per_cm3": 2.6e+19, "valence_top_at": "Γ", "distance_to_the_next_valence_band_eV": 1.14}, "ground_state": {"method": "r²SCAN+rVV10", "program": "dft", "energy_above_hull_meV_per_atom": 48, "magnetic_order": "none"}, "notes_on_the_results": {"notes": ["The remaining notes are on the crystal's structure and ground state.", "The crystal's relaxation began in space group C2/m with 5 atoms in the primitive cell, and ended within 0.03 Å of the higher symmetry of space group R-3m."]}, "run_times": {"this_property": ["r²SCAN+rVV10 single point with band energies (5 atoms, 72 k-points, bands at 112 k-points): 13 s on 4 vCPUs (AMD EPYC).", "r²SCAN+rVV10 single point with band energies, 4 runs (5 atoms, 72 k-points): from 8 s (bands at 264 k-points) to 14 s (bands at 284 k-points) on 16 vCPUs, summing to 43 s.", "BoltzTraP2, band interpolation and Boltzmann transport (5 atoms, 3 bands, 624 irreducible k-points): 7 s on 4 vCPUs (AMD EPYC).", "Together these used 13 vCPU-minutes."]}}